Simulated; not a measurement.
{"formula": "Fe5NiRh6", "space_group": "Cmmm", "property": "magnetic ground state among collinear orders", "method": {"name": "r²SCAN", "program": "dft", "known_error": "On metals of V to Ni other than oxides and halides in our tests, it told rightly whether a magnet has a net moment or is an antiferromagnet in 82 of 96, made strong magnets' net moments 14% too large on average, and gave moments to 13 of 22 that have no magnetic order. Its competing phases and elements may have used any of our builds. Put on one zero, their energies agreed within 0.13 meV per atom in nine of ten, but about one magnetic run in fifty ended in another state."}, "notes": ["The moments are spins alone, and a site's is that within a sphere whose radius is about 0.4 of its atom's shortest bond.", "A label such as Fe1 counts that element's sites, in the structure's order.", "Moments that are too large can reverse the polarisation's sign, as they do in iron.", "In our tests r²SCAN made most magnetic metals' net moments too large, a few by over half. A weak moment can be several times too large, and even a large one may not be real."], "caution": "Some of these results are doubtful; see the notes after them.", "values": {"magnetic_order": "ferromagnetic", "kind_of_order_is_decided_in_this_method": true, "net_moment_μB_per_formula_unit": 23.91, "magnetisation_T": 1.75, "site_moments_μB": {"Fe1": 3.42, "Fe2": 3.45, "Fe3": 3.44, "Ni": 1.02, "Rh1": 1.06, "Rh2": 1.07}, "spin_polarisation_at_fermi_level_percent": -68, "list_of_orders": [{"order": "parallel spins", "energy_meV_per_magnetic_atom": 0}, {"order": "spins opposed in none of the Fe2–Fe2 pairs at 2.98 Å, all of the Fe1–Fe2 pairs at 2.98 Å and none of the Fe2–Fe3 pairs at 2.99 Å", "energy_meV_per_magnetic_atom": 91}, {"order": "spins opposed in none of the Fe2–Fe2 pairs at 2.98 Å, none of the Fe1–Fe2 pairs at 2.98 Å and half of the Fe2–Fe3 pairs at 2.99 Å", "energy_meV_per_magnetic_atom": 99}, {"order": "spins opposed in all of the Fe2–Fe2 pairs at 2.98 Å, all of the Fe1–Fe2 pairs at 2.98 Å and all of the Fe2–Fe3 pairs at 2.99 Å", "energy_meV_per_magnetic_atom": 138}]}, "structure": {"cell": {"a": 4.21, "b": 12.651, "c": 5.984}, "sites": [["Fe", "2a", 0, 0, 0], ["Fe", "4i", 0, 0.3333, 0], ["Fe", "4j", 0, 0.3379, 0.5], ["Ni", "2d", 0, 0, 0.5], ["Rh", "4l", 0, 0.5, 0.2436], ["Rh", "8n", 0, 0.1688, 0.2498]], "relaxed_in": "r²SCAN", "starting_structure": "a calculated one from the Alexandria database"}, "ground_state": {"method": "r²SCAN", "program": "dft", "energy_above_hull_meV_per_atom": 0}, "notes_on_the_results": {"notes": ["By their coarse meshes of k-points, the list's energies can be several meV off.", "The polarisation is averaged over about 0.1 eV, and is negative since it favours the minority spin.", "The crystal's relaxation moved far from the starting structure.", "This is the lowest state found from 34 collinear starts. The list's distances and energies, per Fe or Ni atom, are from rougher runs with fewer k-points, on the structure relaxed from parallel spins. With the two compared states relaxed and with the full k-points, the best other state lies 85 meV per Fe or Ni atom higher. The list leaves out further states, from +103 up.", "The ground state leaves out spin–orbit coupling, which is strong on Rh, and can change or remove the moments, and with them the order and any gap."]}}